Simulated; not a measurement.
{"formula": "BaRuO3", "space_group": "P3m1", "property": "spontaneous polarisation and its reversal", "method": {"name": "r²SCAN, with a search for a non-polar structure from which the Berry phase could be followed, at 0 K", "program": "The DFT code, with our own scripts for that search", "known_error": "In our tests on eight crystals a second program repeated the reference's energy within about 4 meV per atom, but those references all had sound paths to their crystals, and lay less than 200 meV per atom above them."}, "notes": ["The reference was relaxed with its symmetry held, and is given with its own axes, origin and order of sites.", "The search went on to far references, which take a large shear, or a shift of over 1.2 Å for some atom or 0.56 Å as a root mean square.", "Of four far references that were found, DFT was given only the nearest two.", "References were sought only in the cell of the crystal's magnetic order. An antipolar order that needs a larger cell wasn't tried, and could lie far lower, even below the crystal.", "The remaining notes are on the crystal's structure and ground state.", "r²SCAN can choose the wrong magnetic order, or give one to a crystal that really has none."], "caution": "Some of these results are doubtful; see the notes after them.", "structure": {"cell": {"a": 5.76, "c": 5.094}, "sites": [["Ba", "1a", 0, 0, 0], ["Ba", "1b", "1/3", "2/3", 0.4937], ["Ru", "1c", "2/3", "1/3", 0.1703], ["Ru", "1c", "2/3", "1/3", 0.6968], ["O", "3d", 0.5068, 0.4932, 0.9312], ["O", "3d", 0.8151, 0.1849, 0.4317]], "relaxed_in": "r²SCAN", "starting_structure": "a calculated one from the Alexandria database"}, "values": {"spontaneous_polarisation_μC_per_cm2": null, "switching_barrier_upper_bound_meV_per_atom": null, "polar_well_depth_upper_bound_meV_per_atom": null, "ideal_switching_field_upper_bound_MV_per_cm": null, "reference_energy_above_the_crystal_meV_per_atom": 219, "reference_structure": {"space_group": "C2/m", "cell": {"a": 10.794, "b": 5.97, "c": 4.972, "beta": 94.87}, "sites": [["Ba", "4i", 0.1563, 0, 0.285], ["Ru", "4i", 0.4683, 0, 0.2193], ["O", "4i", 0.3712, 0, 0.6296], ["O", "8j", 0.1116, 0.2329, 0.8097]]}}, "ground_state": {"method": "r²SCAN", "program": "dft", "energy_above_hull_meV_per_atom": 27, "magnetic_order": "antiferromagnetic", "kind_of_order_is_decided_in_this_method": false}, "notes_on_the_results": {"notes": ["No polarisation or barrier is given. The reference is a non-polar structure halfway to the reversed crystal, but the moments change on the way to it. Each atom is taken straight to a nearby place of its kind in the reversed copy, so routes on which a group turns far, and most on which layers slide, aren't tried.", "Another reference, in space group C2/m, lies 219 meV per atom above the crystal. It gives no polarisation, since the moments change on the way to it.", "With no path to it, a reference this high says little of how firmly the crystal is polar, and no depth is given for the polar well.", "A far one, in space group P2/m, lies 1003 meV per atom above the crystal. It gives no polarisation, since it came out with no gap, or one under 0.15 eV, which in a magnet may be a failing of the calculation.", "The remaining notes are on the crystal's structure and ground state.", "The crystal lies 27 meV per atom above another structure of this formula, one from the Materials Project in space group P6_3/mmc.", "The magnetic order is undecided, since the states that were compared may fill their orbitals differently.", "Without a U, the gap in r²SCAN of a compound with moments on an open d shell can be several times too narrow.", "The ground state leaves out spin–orbit coupling, which is strong on Ru, and can change or remove the moments, and with them the order and any gap."]}, "run_times": {"this_property": ["r²SCAN relaxation, 13 runs (20 atoms): from 12 s (60 k-points, spin-polarised, 2 steps) to 1.9 min (75 k-points, spin-polarised, 31 steps) on 16 vCPUs (AMD EPYC), summing to 11 min.", "r²SCAN single point, 3 runs (20 atoms, spin-polarised): from 14 s (144 k-points) to 46 s (256 k-points) on 16 vCPUs (AMD EPYC), summing to 76 s.", "r²SCAN single point with band energies, 4 runs (20 atoms, 144 k-points, spin-polarised): from 15 s (bands at 10 k-points) to 34 s (bands at 114 k-points) on 16 vCPUs (AMD EPYC), summing to 99 s.", "r²SCAN single point with Berry-phase polarisation, 13 runs (20 atoms, 5×5×5 k-mesh, spin-polarised): 2.0 to 3.0 min each on 16 vCPUs (AMD EPYC), summing to 33 min.", "The learned potential PET-OMat, screening of polarisation-switching paths (20 atoms, 4 paths): 56 s on 4 vCPUs (AMD EPYC).", "Together these used 12 vCPU-hours."]}}